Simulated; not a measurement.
{"formula": "La2MgO4", "space_group": "Cmce", "property": "surface energy and band edges", "of": {"face": "(0 1 0)", "termination": "O, with La at 0.50 Å beneath it as cut"}, "method": {"name": "r²SCAN on a slab, with HSE06 for the band edges that are marked so", "program": "dft", "known_error": "In our tests on ten faces, ionisation energies were on average 0.4 eV off in HSE06 and 0.8 in r²SCAN, and up to 1.1 and 1.7 too low (MgO), and seven faces' affinities 0.3 and 0.4 eV off on average, and up to 0.9 and 1.2; the surface energy is untested."}, "notes": ["The cut breaks 13.0 La–O (2.34 Å) bonds per nm², for the two new faces together.", "The slab is bare and stoichiometric. A learned potential (PET-OMat) chose its cut and starting positions, from which r²SCAN relaxed it, with its middle held. A reconstruction may have been missed.", "The remaining notes are on the crystal's structure and ground state.", "The gap in r²SCAN is typically 20 to 30% too narrow, by our tests."], "structure": {"cell": {"a": 5.51, "b": 12.469, "c": 5.601}, "sites": [["La", "8f", 0, 0.1375, 0.4891], ["Mg", "4a", 0, 0, 0], ["O", "8e", 0.25, 0.4861, 0.25], ["O", "8f", 0, 0.1776, 0.0559]], "relaxed_in": "r²SCAN", "starting_structure": "a calculated one from the Alexandria database", "slab": {"atoms": 42, "thickness_A": 18.7, "surface_cell": {"a": 5.51, "b": 5.6, "gamma": 90.0}}}, "values": {"surface_energy_J_per_m2": 1.15, "ionisation_energy_eV": 4.51, "electron_affinity_eV": 0.88, "ionisation_energy_hse06_eV": 5.15, "electron_affinity_hse06_eV": 0.48, "gap_at_face_eV": 3.63, "tensile_surface_stress_averaged_over_directions_N_per_m": 2.0, "outer_atoms_move_out_from_slab_middle_A": {"O": -0.01}}, "ground_state": {"method": "r²SCAN", "program": "dft", "energy_above_hull_meV_per_atom": 35, "magnetic_order": "none"}, "run_times": {"this_property": ["The learned potential PET-OMat, first guess at the structure, which DFT may not use (14 atoms): 10 s on 4 vCPUs (Intel Xeon).", "The learned potential PET-OMat, screening and relaxations of candidate slabs, 4 runs (at most 128 atoms): from 92 s (1 face) to 12 min (13 faces) on 16 vCPUs (AMD EPYC), summing to 18 min.", "r²SCAN relaxation in a fixed cell, 8 runs (9 k-points, cell with vacuum): from 12 s (28 atoms, 6 steps) to 97 s (70 atoms, 6 steps) on 16 vCPUs, summing to 5.9 min.", "r²SCAN single point, 8 runs (cell with vacuum): from 7 s (28 atoms, 16 k-points) to 51 s (70 atoms, 9 k-points) on 16 vCPUs, summing to 3.0 min.", "r²SCAN single point, 8 runs: from 7 s (14 atoms, 60 k-points) to 34 s (28 atoms, 9 k-points, cell with vacuum) on 4 vCPUs, summing to 2.6 min.", "r²SCAN single point with band energies, 4 runs (cell with vacuum): from 29 s (42 atoms, 12 k-points, bands at 29 k-points) to 45 s (70 atoms, 9 k-points, bands at 20 k-points) on 16 vCPUs (AMD EPYC), summing to 2.5 min.", "r²SCAN single point with band energies (14 atoms, 36 k-points, bands at 1 k-point): 6 s on 4 vCPUs (AMD EPYC).", "HSE06 single point (14 atoms, 36 k-points): 13 s on 16 vCPUs (AMD EPYC).", "HSE06 single point, 4 runs (cell with vacuum): from 25 s (28 atoms, 9 k-points) to 56 s (28 atoms, 6 k-points) on 16 vCPUs, summing to 2.7 min.", "Together these used 8.7 vCPU-hours.", "These runs were for 4 cuts of its faces together."]}}